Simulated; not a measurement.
{"material": "amorphous In₅₃Sn₂₇Zn₂₀ oxide", "family": "amorphous oxide semiconductors", "design": {"base": "In", "second": "Zn", "second_percent": 20, "third": "Sn", "third_percent": 27, "fourth": null, "fourth_percent": 0}, "nominal_atomic_percent": {"In": 20.91, "O": 60.55, "Sn": 10.65, "Zn": 7.89}, "method": "One cell of this glass, which learned potentials quenched from the melt and DFT then relaxed. One cell's values scatter about the glass's. Springs kept the hot anions from pairing. So fast a quench leaves more disorder than a real glass has, and the composition may really crystallise or unmix. VASP then calculated the cells in r²SCAN+rVV10 at one k-point, without spin. A cell counts as relaxed if no force is over 0.15 eV/Å. A learned potential proposes how the ions follow a strain or a field, and directions in which it slides are pinned. That can leave one cell's modulus a fifth too high. The moduli are Voigt's averages, an upper bound. Neighbours are counted within 1.32 times the cation's usual distance to its three nearest anions, and their means are over the cations. The mean bond length averages each kind of bond's median. The formation energy is from the elements' crystals and molecules, whose runs had their own cutoff and k-meshes, with no correction. The electrons' responses are plain r²SCAN's. ε∞ is from our DFT code, by perturbation theory on a 3×3×3 mesh, with the cells as VASP had relaxed them. The ions' part of κ is VASP's, with Born charges from a finite field at one k-point. The spectrum is VASP's, of independent electrons on a 3×3×3 mesh, with the empty bands raised by HSE06's shift. Tauc's line is fitted where α is 30,000 to 200,000 per cm, and no gap is given where it ends well below the cells' lowest transitions. The index is at 633 nm, from our DFT code's ε∞, with that spectrum's dispersion.", "check_against_measurements": {"summary": "Against measurements on dense films and bulk glasses of oxides and oxynitrides, this method's mean error, and its root-mean-square error in a change, were: density 1% low and 5% (45 cases); Young's modulus 18% low and 21% (29 cases); index 1% high and 3% (34 cases); dielectric constant κ 3% low and 37% (76 cases); Tauc gap 13% low and 23% (31 cases, and 1 with no value). Over amorphous materials of all sorts, they were 1% high and 2% for 50 bond lengths, and 1% high and 13% for 53 coordination numbers. No formation energy or thermal conductivity was compared. Those cases had ε∞ from VASP's finite field at one k-point, so the index and κ with our DFT code's ε∞ haven't been compared with measurements.", "properties": {"density": {"bar": "met", "least_change_taken_as_resolved": "12%"}, "Young's modulus": {"bar": "missed, with an error in a change of 21% (23% among films), against a bar of 11% and 64% for predicting no change", "least_change_taken_as_resolved": "26%"}, "refractive index": {"bar": "missed, with an error in a change of 4.1% among films, against a bar of 3.5% and 19% for predicting no change", "least_change_taken_as_resolved": "7%"}, "dielectric constant κ": {"bar": "missed, with an error in a change of 37% (45% among films), against a bar of 15% and 90% for predicting no change", "least_change_taken_as_resolved": "57%"}, "mean bond length": {"bar": "missed, with an error in a change of 2.7% among films, against a bar of 2% and 22% for predicting no change", "least_change_taken_as_resolved": "4%"}, "mean coordination number": {"bar": "missed, with an error in a change of 13% (15% among films), against a bar of 10% and 69% for predicting no change", "least_change_taken_as_resolved": "17%"}}}, "atoms_in_the_cell": {"In": 22, "O": 63, "Sn": 11, "Zn": 8}, "density_g_per_cm3": 6.752, "youngs_modulus_gpa": 130.943, "mean_coordination": 5.537, "mean_bond_length_angstrom": 2.124, "formation_energy_ev_per_atom": -1.758, "static_dielectric_constant": 15.538, "refractive_index": 2.182, "bulk_modulus_gpa": 123.681, "shear_modulus_gpa": 49.467, "electronic_dielectric_constant": 4.482, "hse06_gap_between_levels_at_gamma_ev": 2.211, "failures": [], "structure_from_the_learned_potential": {"cubic_cell_side_angstrom": 10.969, "positions_angstrom": {"In": [[4.724, 6.31, 7.488], [4.482, 7.167, 1.616], [4.785, 3.746, 10.725], [4.404, 3.335, 6.318], [1.678, 3.653, 8.061], [7.281, 4.634, 1.653], [10.178, 5.851, 7.624], [9.257, 1.711, 3.781], [8.557, 4.379, 5.273], [1.776, 6.051, 5.365], [9.352, 1.779, 0.46], [1.186, 10.944, 5.605], [6.891, 8.459, 7.225], [6.42, 6.688, 3.91], [1.004, 3.007, 4.986], [6.371, 1.426, 1.891], [6.585, 1.091, 5.61], [7.361, 4.19, 8.713], [9.329, 9.322, 9.375], [0.014, 5.015, 2.536], [1.41, 8.521, 3.137], [1.791, 8.304, 8.087]], "O": [[0.465, 5.019, 9.09], [2.53, 7.042, 9.628], [1.557, 1.304, 4.045], [5.72, 7.256, 5.81], [8.826, 8.864, 6.646], [0.511, 7.336, 6.633], [1.881, 4.623, 3.709], [5.478, 3.383, 1.739], [7.158, 9.822, 8.976], [2.863, 3.633, 9.856], [2.116, 1.054, 10.49], [10.952, 3.406, 0.845], [0.109, 9.454, 4.589], [7.652, 2.606, 4.815], [3.679, 8.219, 7.162], [5.69, 0.556, 3.734], [6.056, 9.838, 5.801], [8.075, 2.604, 1.938], [1.873, 9.564, 10.098], [10.338, 10.484, 8.0], [0.595, 4.507, 6.357], [5.897, 2.749, 9.298], [4.501, 0.088, 9.359], [3.703, 5.224, 0.943], [4.499, 0.601, 1.441], [6.56, 6.814, 1.606], [6.208, 7.147, 8.659], [3.164, 5.108, 6.807], [0.689, 5.896, 0.627], [5.914, 4.549, 7.106], [10.459, 1.395, 5.79], [6.527, 4.958, 10.575], [4.841, 8.987, 0.325], [10.142, 0.894, 2.176], [4.132, 2.775, 4.304], [5.178, 1.388, 7.07], [10.279, 10.941, 10.619], [9.189, 5.64, 1.321], [1.927, 10.505, 7.554], [10.886, 7.943, 9.36], [2.716, 7.715, 4.552], [8.81, 5.9, 9.314], [2.816, 2.58, 1.986], [8.872, 3.242, 10.039], [2.583, 2.268, 6.779], [5.312, 8.563, 3.465], [8.286, 8.139, 3.688], [7.345, 10.311, 1.908], [10.83, 8.588, 1.484], [7.072, 0.713, 10.777], [4.543, 5.843, 3.44], [8.93, 3.969, 7.298], [2.522, 7.803, 1.523], [0.272, 2.155, 8.657], [8.284, 10.94, 4.677], [7.634, 5.146, 3.632], [10.186, 3.667, 3.971], [8.941, 6.319, 5.976], [2.193, 10.453, 1.985], [3.24, 10.48, 4.826], [8.203, 8.359, 10.958], [0.085, 6.781, 3.838], [7.878, 1.125, 7.493]], "Sn": [[6.684, 9.692, 0.119], [6.931, 9.769, 3.762], [1.142, 7.814, 0.031], [9.871, 7.896, 5.152], [0.778, 0.309, 9.193], [3.371, 0.912, 3.204], [3.404, 10.532, 0.13], [10.072, 4.826, 10.57], [4.26, 8.774, 5.282], [3.755, 4.148, 2.805], [6.339, 0.881, 8.838]], "Zn": [[9.178, 10.802, 6.46], [2.3, 5.365, 10.504], [0.258, 10.558, 1.469], [9.645, 2.21, 7.588], [8.957, 7.655, 1.768], [1.727, 2.68, 0.421], [3.514, 0.629, 7.696], [7.193, 6.748, 10.3]]}}, "structure_relaxed_by_dft": {"cubic_cell_side_angstrom": 10.966, "positions_angstrom": {"In": [[4.711, 6.308, 7.509], [4.479, 7.163, 1.615], [4.78, 3.741, 10.728], [4.4, 3.331, 6.315], [1.678, 3.654, 8.05], [7.283, 4.63, 1.654], [10.167, 5.856, 7.627], [9.261, 1.706, 3.777], [8.552, 4.376, 5.267], [1.774, 6.054, 5.364], [9.334, 1.769, 0.45], [1.192, 10.953, 5.609], [6.882, 8.454, 7.225], [6.421, 6.695, 3.914], [0.999, 3.013, 4.973], [6.369, 1.433, 1.895], [6.595, 1.085, 5.617], [7.356, 4.197, 8.72], [9.33, 9.312, 9.361], [0.021, 5.019, 2.538], [1.416, 8.534, 3.135], [1.781, 8.312, 8.08]], "O": [[0.461, 5.006, 9.091], [2.529, 7.04, 9.617], [1.56, 1.307, 4.04], [5.715, 7.244, 5.821], [8.821, 8.847, 6.653], [0.504, 7.334, 6.629], [1.887, 4.626, 3.705], [5.475, 3.385, 1.747], [7.158, 9.815, 8.966], [2.87, 3.626, 9.836], [2.131, 1.057, 10.472], [10.948, 3.4, 0.85], [0.115, 9.455, 4.599], [7.656, 2.596, 4.816], [3.665, 8.206, 7.156], [5.682, 0.564, 3.739], [6.043, 9.837, 5.808], [8.076, 2.608, 1.936], [1.868, 9.558, 10.1], [10.365, 10.449, 7.98], [0.588, 4.511, 6.354], [5.907, 2.738, 9.319], [4.512, 0.079, 9.361], [3.695, 5.222, 0.946], [4.502, 0.602, 1.437], [6.562, 6.82, 1.591], [6.197, 7.151, 8.674], [3.158, 5.102, 6.81], [0.689, 5.899, 0.632], [5.899, 4.542, 7.129], [10.455, 1.401, 5.781], [6.511, 4.953, 10.576], [4.846, 8.981, 0.329], [10.114, 0.868, 2.169], [4.135, 2.778, 4.302], [5.185, 1.392, 7.072], [10.278, 10.943, 10.597], [9.185, 5.64, 1.333], [1.944, 10.503, 7.549], [10.88, 7.927, 9.351], [2.713, 7.714, 4.548], [8.804, 5.914, 9.321], [2.815, 2.583, 1.989], [8.864, 3.251, 10.04], [2.581, 2.261, 6.764], [5.299, 8.563, 3.465], [8.282, 8.137, 3.694], [7.329, 10.307, 1.911], [10.833, 8.589, 1.489], [7.109, 0.714, 10.773], [4.544, 5.85, 3.44], [8.916, 3.978, 7.297], [2.528, 7.815, 1.52], [0.272, 2.153, 8.633], [8.284, 10.929, 4.671], [7.584, 5.115, 3.641], [10.18, 3.672, 3.961], [8.938, 6.315, 5.961], [2.196, 10.459, 1.985], [3.232, 10.466, 4.81], [8.219, 8.372, 10.962], [0.087, 6.79, 3.83], [7.889, 1.118, 7.498]], "Sn": [[6.69, 9.69, 0.117], [6.92, 9.768, 3.761], [1.139, 7.81, 0.032], [9.869, 7.896, 5.15], [0.781, 0.315, 9.179], [3.377, 0.918, 3.206], [3.407, 10.52, 0.127], [10.066, 4.828, 10.573], [4.255, 8.77, 5.286], [3.759, 4.153, 2.806], [6.347, 0.877, 8.839]], "Zn": [[9.188, 10.787, 6.454], [2.298, 5.356, 10.488], [0.267, 10.566, 1.451], [9.633, 2.215, 7.571], [8.97, 7.665, 1.775], [1.725, 2.677, 0.421], [3.525, 0.633, 7.696], [7.176, 6.755, 10.332]]}}, "run_times": ["r²SCAN response to a field in our DFT code, 4 runs (96 to 104 atoms): 29 to 34 s each on one H100."]}